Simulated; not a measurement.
{"formula": "Fr4CrPo4", "space_group": "I-42m", "property": "Bader charges", "method": {"name": "r²SCAN+rVV10, with Bader's analysis of the density", "program": "our DFT code", "known_error": "In our tests on over 100 crystals, our DFT code's and VASP's mean charges of an element differed by 0.01 e in the median, and by about 0.3 e at most, in perchlorates, where our DFT code's match a calculation with all the electrons."}, "notes": ["A Bader charge is not an oxidation state: in a salt it's usually smaller, and in an alloy it also counts how the atoms share the space.", "Our own script averages the atoms' charges, and gives any maximum of the density on a bond between two like atoms of a non-metal or metalloid to those atoms.", "The values leave out spin–orbit coupling.", "The remaining notes are on the crystal's structure and ground state.", "Nearly all the compounds of Fr and Po from which the hull is built are copies of like elements' compounds, so a missing competing phase is likelier than usual.", "r²SCAN puts the magnetic metals Cr, Fe and Co too low in energy beside many of their compounds, so one that has been made can seem unstable, most of all where that element is among its competing phases.", "The ground state's band edges weren't searched for again with spin–orbit coupling, so its gap with that may be too wide. The ground state's two gaps alone don't show whether spin–orbit coupling has inverted the bands.", "Without spin–orbit coupling, the gap in r²SCAN+rVV10 of a compound of Pb, Bi or Po can be far wider than the real one, as it is in PbTe and Bi₂Te₃.", "With spin–orbit coupling a gap in r²SCAN+rVV10 is usually too narrow, unless the bands are inverted, so it needn't be nearer the real one than the gap without.", "r²SCAN+rVV10 can choose the wrong magnetic order, or give one to a crystal that really has none."], "values": {"mean_charges_e": {"Fr": 0.74, "Cr": 0.86, "Po": -0.96}, "mean_basin_volumes_Å3": {"Fr": 48.9, "Cr": 15.0, "Po": 63.4}}, "structure": {"cell": {"a": 7.784, "c": 15.585}, "sites": [["Fr", "8i", 0.1952, 0.1952, 0.3575], ["Cr", "2a", 0, 0, 0], ["Po", "8i", 0.1947, 0.1947, 0.1007]], "relaxed_in": "r²SCAN+rVV10", "starting_structure": "a guess, made by putting other elements into another crystal's structure, with its cell estimated from like compounds, by learned potentials and a fit to DFT's volumes"}, "ground_state": {"method": "r²SCAN+rVV10", "program": "our DFT code", "energy_above_hull_meV_per_atom": 85, "magnetic_order": "antiferromagnetic"}, "run_times": {"this_property": ["Our DFT code, r²SCAN+rVV10 single point with Bader charges (18 atoms, 64 k-points, spin-polarised): 2.6 min on 16 vCPUs (Intel Xeon)."]}}